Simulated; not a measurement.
{"formula": "Mn3FeSe6", "space_group": "R3", "property": "electric field gradients and quadrupole couplings", "method": {"name": "r²SCAN", "program": "dft", "known_error": "In our tests on 74 crystals, none a known magnet or with a U, 83 quadrupole couplings lay typically 10% from the measured ones, but small ones can be far off, and in four salts with nearly degenerate d orbitals Fe's Mössbauer splittings were mostly 1.6 to 3 times too large."}, "notes": ["The gradients are for atoms at rest. Vzz is the tensor's principal value of largest size. A coupling is the size of eQVzz/h, for the isotope's tabulated quadrupole moment Q (Stone, IAEA, INDC(NDS)-0833, 2021). A site's number counts its element's sites in the structure's order.", "The gradients are those of the magnetic state, whose order, uneven filling of the orbitals or slight distortion can give a site a gradient or an asymmetry that the structure's symmetry forbids. Where it makes a site's atoms differ, the largest is given. An NQR line leaves out the hyperfine field of that order, which would split it.", "The remaining notes are on the crystal's structure and ground state.", "Without a U, r²SCAN can turn an insulating sulfide or selenide with moments into a metal, as r²SCAN did GaV₄S₈ in our tests, though most such metals had no gap in HSE06 either.", "r²SCAN can give a metal moments that are too large, or that the real one lacks, and can choose the wrong order."], "caution": "Some of these results are doubtful; see the notes after them.", "structure": {"cell": {"a": 6.434, "c": 17.24}, "sites": [["Mn", "3a", 0, 0, 0], ["Mn", "3a", 0, 0, 0.187], ["Mn", "3a", 0, 0, 0.4999], ["Fe", "3a", 0, 0, 0.6879], ["Se", "9b", 0.018, 0.3534, 0.7588], ["Se", "9b", 0.0189, 0.6647, 0.2598]], "relaxed_in": "r²SCAN", "starting_structure": "a calculated one from the Alexandria database"}, "values": {"sites": {"Mn1": {"Vzz_1e21_V_per_m2": 0.14, "asymmetry": 0.0, "Vzz_axis": "along c", "isotope": "55Mn", "quadrupole_coupling_size_MHz": 1.11, "highest_NQR_line_MHz": 0.334}, "Mn2": {"Vzz_1e21_V_per_m2": 0.24, "asymmetry": 0.0, "Vzz_axis": "along c", "isotope": "55Mn", "quadrupole_coupling_size_MHz": 1.92, "highest_NQR_line_MHz": 0.576}, "Mn3": {"Vzz_1e21_V_per_m2": 0.02}, "Fe": {"Vzz_1e21_V_per_m2": 2.35, "asymmetry": 0.0}, "Se1": {"Vzz_1e21_V_per_m2": -13.5, "asymmetry": 0.55}, "Se2": {"Vzz_1e21_V_per_m2": -12.3, "asymmetry": 0.63}}}, "ground_state": {"method": "r²SCAN", "program": "dft", "energy_above_hull_meV_per_atom": 68, "magnetic_order": "ferrimagnetic"}, "notes_on_the_results": {"notes": ["At Mn1, a coarser mesh of k-points changes the gradient by 9%.", "At Mn3, a coarser mesh of k-points changes the gradient by 32%.", "By Löwdin's projections, Mn1's d orbitals hold 5.38 electrons, and dxy + dx²−y² − (dxz + dyz)/2 − dz² is −0.02, with z along the axis of Vzz; Mn2's d orbitals hold 5.40 electrons, and dxy + dx²−y² − (dxz + dyz)/2 − dz² is 0.00, with z along the axis of Vzz; Mn3's d orbitals hold 5.40 electrons, and dxy + dx²−y² − (dxz + dyz)/2 − dz² is −0.01, with z along the axis of Vzz. These counts move charge from anions to cations, so they compare only between sites with like neighbours, and to about 0.03 electron. A positive imbalance makes Vzz more positive, but uneven p orbitals, which aren't counted, often outweigh it.", "At Fe, Se1 and Se2, a coarser mesh of k-points may change the gradient by up to a quarter, or by 0.04 × 10²¹ V/m² where it is small.", "At Mn3 the asymmetry comes out as 0.00, with Vzz along c, and 55Mn's coupling and highest NQR line as 0.148 and 0.045 MHz. Only Vzz is given as a value, and it shows only that the gradient is near zero, since in a metal so small a one may be mostly the k-mesh's noise.", "The remaining notes are on the crystal's structure and ground state.", "The Mn and Fe ions lie on a symmetry axis and, by a rough count from the net moment, may have their d level partly filled, and no run started from a Jahn–Teller distortion that alternates from ion to ion. So r²SCAN could have missed a gap that needs such a distortion, or an order of the orbitals or charges."]}, "run_times": {"this_property": ["r²SCAN single point with electric field gradients, 2 runs (10 atoms, spin-polarised): 3.2 min (10×10×10 k-mesh) and 5.5 min (13×13×13 k-mesh) on 16 vCPUs.", "r²SCAN single point (10 atoms, 448 k-points, spin-polarised): 39 s on 16 vCPUs (AMD EPYC).", "Together these used 2.5 vCPU-hours."]}}